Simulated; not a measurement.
{"formula": "Gd4MgIr", "space_group": "F-43m", "property": "magnetic ground state among collinear orders", "method": {"name": "r²SCAN", "program": "dft", "known_error": "On compounds whose moments are Gd's in our tests, it told rightly whether a magnet has a net moment or is an antiferromagnet in 74 of 88, and gave a net moment to 14 of the 68 antiferromagnets. Its competing phases and elements may have used any of our builds. Put on one zero, their energies agreed within 0.13 meV per atom in nine of ten, but about one magnetic run in fifty ended in another state."}, "notes": ["The moments are spins alone, and a site's is that within a sphere whose radius is about 0.4 of its atom's shortest bond.", "A label such as Gd1 counts that element's sites, in the structure's order.", "The values with spin–orbit coupling rest on a further run, with no atom moved and the spins started along c. All the others leave it out.", "The polarisation is averaged over about 0.1 eV.", "r²SCAN can choose the wrong magnetic order in a metal."], "caution": "Some of these results are doubtful; see the notes after them.", "values": {"magnetic_order": "ferrimagnetic", "kind_of_order_is_decided_in_this_method": false, "net_moment_μB_per_formula_unit": 0.05, "magnetisation_T": 0.003, "site_moments_μB": {"Gd1": [7.12, -7.12], "Gd2": {"from": -7.48, "to": 7.52}, "Gd3": [7.18, -7.18], "Ir": [0.09, 0.02, -0.18]}, "spin_polarisation_at_fermi_level_percent": 10, "with_spin_orbit": {"sizes_of_spin_moments_μB": {"Gd": {"from": 7.09, "to": 7.48}, "Ir": {"from": 0.02, "to": 0.18}}}, "without_it_on_the_same_k_points": {"sizes_of_spin_moments_μB": {"Gd": {"from": 7.11, "to": 7.51}, "Ir": {"from": 0.03, "to": 0.18}}}, "list_of_orders": [{"order": "the ground state's order (spins opposed in 1/3 of the Gd1–Gd2 pairs at 3.55 Å and all of the Gd2–Gd2 pairs at 5.21 Å)", "energy_meV_per_magnetic_atom": -17.0}, {"order": "spins opposed in 1/4 of the Gd1–Gd2 pairs at 3.55 Å and all of the Gd2–Gd2 pairs at 5.21 Å", "energy_meV_per_magnetic_atom": -16.7}, {"order": "spins opposed in 3/4 of the Gd1–Gd2 pairs at 3.55 Å and all of the Gd2–Gd2 pairs at 5.21 Å", "energy_meV_per_magnetic_atom": -11.8}, {"order": "parallel spins", "energy_meV_per_magnetic_atom": 0}, {"order": "spins opposed in all of the Gd1–Gd2 pairs at 3.55 Å and none of the Gd2–Gd2 pairs at 5.21 Å", "energy_meV_per_magnetic_atom": 13.5}]}, "structure": {"cell": {"a": 13.866}, "sites": [["Gd", "16e", 0.0955, 0.0955, 0.0955], ["Gd", "24f", 0.3118, 0, 0], ["Gd", "24g", 0.5617, 0.25, 0.25], ["Mg", "16e", 0.3291, 0.3291, 0.3291], ["Ir", "16e", 0.8908, 0.8908, 0.8908]], "relaxed_in": "r²SCAN", "starting_structure": "a calculated one from the Open Quantum Materials Database"}, "ground_state": {"method": "r²SCAN", "program": "dft", "energy_above_hull_meV_per_atom": 0}, "notes_on_the_results": {"notes": ["By their coarse meshes of k-points, the list's energies can be several meV off.", "The magnetic order is undecided, since the lowest states are too close to rank with confidence. One of them has a net moment of 3.8 μB per formula unit, and the values are for another. Its opposed Gd moments are equal, as in an antiferromagnet, and it counts as ferrimagnetic only because the cell that was calculated lacks the symmetry that relates their sites in the structure that is given. Spins are opposed in 1/3 of the Gd1–Gd2 pairs at 3.54 Å and in half of the Gd2–Gd3 pairs at 3.67 Å.", "This is the lowest state found from 72 collinear starts. The list's distances and energies, per Gd, are from rougher runs with fewer k-points, on the structure relaxed from parallel spins. With the two compared states relaxed and with the full k-points, this state lies 21 meV per Gd below parallel spins. The list leaves out further states, from −9.6 up.", "In its magnetic order, a distortion strains the crystal by up to 0.4% and shifts atoms by up to 0.07 Å, which is averaged out in the structure that is given."]}}